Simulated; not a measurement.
{"material": "amorphous B₀.₉Al₀.₁O₁.₂₉N₀.₁₄ on GaN", "family": "amorphous insulators on GaN and silicon carbide", "design": {"channel": "GaN", "host": "B", "guest": "Al", "share": 0.1, "nitrogen": 0.1}, "what": "one periodic stack of amorphous B₀.₉Al₀.₁O₁.₂₉N₀.₁₄ and GaN(0001), with two interfaces", "formula": "Al6Ga120B53H18N129O84", "method": "Quenched from the melt with the learned potential PET-MAD, and partly relaxed in r²SCAN with the channel's inner planes held. The barriers use this stack's line-up, HSE06 edges for the channel, and dielectric-dependent PBE0 edges for the vibrating glass. The channel is two mirrored halves, whose backs are capped with hydrogen and face each other across a gap.", "check_against_measurements": {"summary": "Barriers for holes were compared with 18 photoemission values from three groups, mostly of simple oxides on GaN. A change of insulator within one group's values was 0.63 eV off, against 1.03 eV for predicting no change, but among the metal oxides alone it was hardly better than predicting no change. Barriers for electrons failed the same check (1.6 eV off, no better than no change), and oxynitrides, the interface's own dipole and the other properties are unchecked.", "properties": {"barrier for holes": {"bar": "missed, with an error in a change of 0.63 eV, where 0.5 was allowed and predicting no change gives 1.03", "least_change_taken_as_resolved": "0.65 eV"}}, "failed": {"barrier for electrons": "an error in a change of 1.63 eV, against a bar of 0.50 and 1.60 for predicting no change"}}, "known_limit": "Against 12 measured cases on GaN and SiC, ten of this method's conduction edges were within about 0.8 eV, as often high as low. MgO's was about 3 eV too low, and that of an oxide of Al and Ti 1.5 eV too high. So a change in the barrier for electrons between insulators was no better than predicting none.", "caveats": ["By our own rule, a cell is partly crystallised if its cations' strongest Bragg peak is over half a perfect crystal's. Glassy ones have 0.15 to 0.4 of it, and some lie between.", "The hybrid's gaps of these glasses can miss those of real films by about 2 eV either way. Silica's is 9.9 eV against a measured 8.9 (Afanas'ev and Stesmans, 2000), and MgO's barriers on GaN are 2.3 eV for holes and 0.1 for electrons, against a measured 1.2 and 2.8 (Supardan and colleagues, 2019)."], "quench_ps": 13.8, "partly_crystallised": false, "strongest_bragg_peak_of_the_cations": 0.183, "barriers_ev": {"electrons": 4.564, "holes": 1.222}, "r2scan_gap_at_one_k_point_ev": 1.006, "largest_force_left_ev_angstrom": 0.073, "structure_from_learned_potential": {"lattice_angstrom": [[9.567, 5.524, 0.0], [-9.567, 5.524, 0.0], [0.0, 0.0, 48.355]], "sites_fractional": [["Ga", 0.0024, 0.5074, 0.5801], ["Ga", 0.1712, 0.8314, 0.5803], ["Ga", 0.0035, 0.9995, 0.5785], ["Ga", 0.1629, 0.3301, 0.583], ["Ga", 0.3398, 0.6633, 0.581], ["Ga", 0.3291, 0.1645, 0.578], ["Ga", 0.5025, 0.4906, 0.5804], ["Ga", 0.6638, 0.8238, 0.5785], ["Ga", 0.4976, 0.994, 0.5832], ["Ga", 0.6696, 0.3359, 0.578], ["Ga", 0.8356, 0.6679, 0.5789], ["Ga", 0.8359, 0.1678, 0.5761], ["N", 0.1752, 0.6668, 0.5672], ["N", 0.3379, 0.9996, 0.5671], ["N", 0.1645, 0.1698, 0.5656], ["N", 0.3339, 0.493, 0.5686], ["N", 0.5024, 0.8336, 0.5672], ["N", 0.4991, 0.3254, 0.5657], ["N", 0.6637, 0.6603, 0.5656], ["N", 0.8316, 0.9965, 0.5682], ["N", 0.6656, 0.1627, 0.5688], ["N", 0.833, 0.5018, 0.5653], ["N", 0.0057, 0.8329, 0.5665], ["N", 1.0, 0.3358, 0.5675], ["Ga", 0.1683, 0.667, 0.5268], ["Ga", 0.3342, 0.9997, 0.5268], ["Ga", 0.1668, 0.1684, 0.5261], ["Ga", 0.3333, 0.4986, 0.5275], ["Ga", 0.4995, 0.8334, 0.5268], ["Ga", 0.4996, 0.3326, 0.5259], ["Ga", 0.6659, 0.6649, 0.5259], ["Ga", 0.8332, 0.9986, 0.5261], ["Ga", 0.6648, 0.1654, 0.5266], ["Ga", 0.8336, 0.5007, 0.5258], ["Ga", 0.0013, 0.8329, 0.5263], ["Ga", 0.0019, 0.3352, 0.5265], ["N", 0.0, 0.5, 0.5133], ["N", 0.1667, 0.8333, 0.5133], ["N", 0.0, 0.0, 0.5133], ["N", 0.1667, 0.3333, 0.5133], ["N", 0.3333, 0.6667, 0.5133], ["N", 0.3333, 0.1667, 0.5133], ["N", 0.5, 0.5, 0.5133], ["N", 0.6667, 0.8333, 0.5133], ["N", 0.5, 0.0, 0.5133], ["N", 0.6667, 0.3333, 0.5133], ["N", 0.8333, 0.6667, 0.5133], ["N", 0.8333, 0.1667, 0.5133], ["Ga", 0.0, 0.5, 0.4728], ["Ga", 0.1667, 0.8333, 0.4728], ["Ga", 0.0, 0.0, 0.4728], ["Ga", 0.1667, 0.3333, 0.4728], ["Ga", 0.3333, 0.6667, 0.4728], ["Ga", 0.3333, 0.1667, 0.4728], ["Ga", 0.5, 0.5, 0.4728], ["Ga", 0.6667, 0.8333, 0.4728], ["Ga", 0.5, 0.0, 0.4728], ["Ga", 0.6667, 0.3333, 0.4728], ["Ga", 0.8333, 0.6667, 0.4728], ["Ga", 0.8333, 0.1667, 0.4728], ["N", 0.1667, 0.6667, 0.4596], ["N", 0.3333, 1.0, 0.4596], ["N", 0.1667, 0.1667, 0.4596], ["N", 0.3333, 0.5, 0.4596], ["N", 0.5, 0.8333, 0.4596], ["N", 0.5, 0.3333, 0.4596], ["N", 0.6667, 0.6667, 0.4596], ["N", 0.8333, 1.0, 0.4596], ["N", 0.6667, 0.1667, 0.4596], ["N", 0.8333, 0.5, 0.4596], ["N", 0.0, 0.8333, 0.4596], ["N", 1.0, 0.3333, 0.4596], ["Ga", 0.1667, 0.6667, 0.4191], ["Ga", 0.3333, 1.0, 0.4191], ["Ga", 0.1667, 0.1667, 0.4191], ["Ga", 0.3333, 0.5, 0.4191], ["Ga", 0.5, 0.8333, 0.4191], ["Ga", 0.5, 0.3333, 0.4191], ["Ga", 0.6667, 0.6667, 0.4191], ["Ga", 0.8333, 1.0, 0.4191], ["Ga", 0.6667, 0.1667, 0.4191], ["Ga", 0.8333, 0.5, 0.4191], ["Ga", 0.0, 0.8333, 0.4191], ["Ga", 1.0, 0.3333, 0.4191], ["N", 0.0, 0.5, 0.4059], ["N", 0.1667, 0.8333, 0.4059], ["N", 0.0, 0.0, 0.4059], ["N", 0.1667, 0.3333, 0.4059], ["N", 0.3333, 0.6667, 0.4059], ["N", 0.3333, 0.1667, 0.4059], ["N", 0.5, 0.5, 0.4059], ["N", 0.6667, 0.8333, 0.4059], ["N", 0.5, 0.0, 0.4059], ["N", 0.6667, 0.3333, 0.4059], ["N", 0.8333, 0.6667, 0.4059], ["N", 0.8333, 0.1667, 0.4059], ["Ga", 0.0, 0.5, 0.3654], ["Ga", 0.1667, 0.8333, 0.3654], ["Ga", 0.0, 0.0, 0.3654], ["Ga", 0.1667, 0.3333, 0.3654], ["Ga", 0.3333, 0.6667, 0.3654], ["Ga", 0.3333, 0.1667, 0.3654], ["Ga", 0.5, 0.5, 0.3654], ["Ga", 0.6667, 0.8333, 0.3654], ["Ga", 0.5, 0.0, 0.3654], ["Ga", 0.6667, 0.3333, 0.3654], ["Ga", 0.8333, 0.6667, 0.3654], ["Ga", 0.8333, 0.1667, 0.3654], ["N", 0.1667, 0.6667, 0.3522], ["N", 0.3333, 1.0, 0.3522], ["N", 0.1667, 0.1667, 0.3522], ["N", 0.3333, 0.5, 0.3522], ["N", 0.5, 0.8333, 0.3522], ["N", 0.5, 0.3333, 0.3522], ["N", 0.6667, 0.6667, 0.3522], ["N", 0.8333, 1.0, 0.3522], ["N", 0.6667, 0.1667, 0.3522], ["N", 0.8333, 0.5, 0.3522], ["N", 0.0, 0.8333, 0.3522], ["N", 1.0, 0.3333, 0.3522], ["H", 0.3333, 1.0, 0.3311], ["H", 0.1667, 0.1667, 0.3311], ["H", 0.3333, 0.5, 0.3311], ["H", 0.5, 0.8333, 0.3311], ["H", 0.6667, 0.6667, 0.3311], ["H", 0.6667, 0.1667, 0.3311], ["H", 0.8333, 0.5, 0.3311], ["H", 0.0, 0.8333, 0.3311], ["H", 1.0, 0.3333, 0.3311], ["Ga", 0.9963, 0.4939, 0.9991], ["Ga", 0.1622, 0.8282, 0.9989], ["Ga", 0.9949, 0.9992, 0.0013], ["Ga", 0.1651, 0.3346, 0.9998], ["Ga", 0.3326, 0.6666, 0.0019], ["Ga", 0.3282, 0.1621, 0.9997], ["Ga", 0.4955, 0.4949, 0.0006], ["Ga", 0.6558, 0.8289, 0.9993], ["Ga", 0.4997, 0.9983, 0.0022], ["Ga", 0.6631, 0.3267, 0.9986], ["Ga", 0.8319, 0.6673, 0.0064], ["Ga", 0.832, 0.1613, 0.0023], ["N", 0.1601, 0.6602, 0.0129], ["N", 0.3279, 0.9949, 0.013], ["N", 0.1634, 0.1675, 0.0127], ["N", 0.3304, 0.4959, 0.0135], ["N", 0.4966, 0.8332, 0.0154], ["N", 0.4977, 0.3282, 0.0131], ["N", 0.6628, 0.6644, 0.013], ["N", 0.8241, 0.9921, 0.0139], ["N", 0.6693, 0.1678, 0.0138], ["N", 0.8291, 0.4971, 0.0118], ["N", 0.9985, 0.8341, 0.0139], ["N", 0.9994, 0.3292, 0.0145], ["Ga", 0.1657, 0.6658, 0.0534], ["Ga", 0.3323, 0.9992, 0.0535], ["Ga", 0.1668, 0.1677, 0.0535], ["Ga", 0.3325, 0.499, 0.0539], ["Ga", 0.5, 0.8336, 0.0546], ["Ga", 0.4997, 0.3322, 0.0534], ["Ga", 0.6648, 0.6669, 0.0542], ["Ga", 0.8316, 0.9986, 0.054], ["Ga", 0.6673, 0.1671, 0.0541], ["Ga", 0.8329, 0.4977, 0.0538], ["Ga", 0.0018, 0.835, 0.0545], ["Ga", 0.0007, 0.333, 0.0542], ["N", 0.0, 0.5, 0.0669], ["N", 0.1667, 0.8333, 0.0669], ["N", 0.0, 0.0, 0.0669], ["N", 0.1667, 0.3333, 0.0669], ["N", 0.3333, 0.6667, 0.0669], ["N", 0.3333, 0.1667, 0.0669], ["N", 0.5, 0.5, 0.0669], ["N", 0.6667, 0.8333, 0.0669], ["N", 0.5, 0.0, 0.0669], ["N", 0.6667, 0.3333, 0.0669], ["N", 0.8333, 0.6667, 0.0669], ["N", 0.8333, 0.1667, 0.0669], ["Ga", 0.0, 0.5, 0.1074], ["Ga", 0.1667, 0.8333, 0.1074], ["Ga", 0.0, 0.0, 0.1074], ["Ga", 0.1667, 0.3333, 0.1074], ["Ga", 0.3333, 0.6667, 0.1074], ["Ga", 0.3333, 0.1667, 0.1074], ["Ga", 0.5, 0.5, 0.1074], ["Ga", 0.6667, 0.8333, 0.1074], ["Ga", 0.5, 0.0, 0.1074], ["Ga", 0.6667, 0.3333, 0.1074], ["Ga", 0.8333, 0.6667, 0.1074], ["Ga", 0.8333, 0.1667, 0.1074], ["N", 0.1667, 0.6667, 0.1207], ["N", 0.3333, 1.0, 0.1207], ["N", 0.1667, 0.1667, 0.1207], ["N", 0.3333, 0.5, 0.1207], ["N", 0.5, 0.8333, 0.1207], ["N", 0.5, 0.3333, 0.1207], ["N", 0.6667, 0.6667, 0.1207], ["N", 0.8333, 1.0, 0.1207], ["N", 0.6667, 0.1667, 0.1207], ["N", 0.8333, 0.5, 0.1207], ["N", 0.0, 0.8333, 0.1207], ["N", 1.0, 0.3333, 0.1207], ["Ga", 0.1667, 0.6667, 0.1611], ["Ga", 0.3333, 1.0, 0.1611], ["Ga", 0.1667, 0.1667, 0.1611], ["Ga", 0.3333, 0.5, 0.1611], ["Ga", 0.5, 0.8333, 0.1611], ["Ga", 0.5, 0.3333, 0.1611], ["Ga", 0.6667, 0.6667, 0.1611], ["Ga", 0.8333, 1.0, 0.1611], ["Ga", 0.6667, 0.1667, 0.1611], ["Ga", 0.8333, 0.5, 0.1611], ["Ga", 0.0, 0.8333, 0.1611], ["Ga", 1.0, 0.3333, 0.1611], ["N", 0.0, 0.5, 0.1744], ["N", 0.1667, 0.8333, 0.1744], ["N", 0.0, 0.0, 0.1744], ["N", 0.1667, 0.3333, 0.1744], ["N", 0.3333, 0.6667, 0.1744], ["N", 0.3333, 0.1667, 0.1744], ["N", 0.5, 0.5, 0.1744], ["N", 0.6667, 0.8333, 0.1744], ["N", 0.5, 0.0, 0.1744], ["N", 0.6667, 0.3333, 0.1744], ["N", 0.8333, 0.6667, 0.1744], ["N", 0.8333, 0.1667, 0.1744], ["Ga", 0.0, 0.5, 0.2148], ["Ga", 0.1667, 0.8333, 0.2148], ["Ga", 0.0, 0.0, 0.2148], ["Ga", 0.1667, 0.3333, 0.2148], ["Ga", 0.3333, 0.6667, 0.2148], ["Ga", 0.3333, 0.1667, 0.2148], ["Ga", 0.5, 0.5, 0.2148], ["Ga", 0.6667, 0.8333, 0.2148], ["Ga", 0.5, 0.0, 0.2148], ["Ga", 0.6667, 0.3333, 0.2148], ["Ga", 0.8333, 0.6667, 0.2148], ["Ga", 0.8333, 0.1667, 0.2148], ["N", 0.1667, 0.6667, 0.2281], ["N", 0.3333, 1.0, 0.2281], ["N", 0.1667, 0.1667, 0.2281], ["N", 0.3333, 0.5, 0.2281], ["N", 0.5, 0.8333, 0.2281], ["N", 0.5, 0.3333, 0.2281], ["N", 0.6667, 0.6667, 0.2281], ["N", 0.8333, 1.0, 0.2281], ["N", 0.6667, 0.1667, 0.2281], ["N", 0.8333, 0.5, 0.2281], ["N", 0.0, 0.8333, 0.2281], ["N", 1.0, 0.3333, 0.2281], ["H", 0.3333, 1.0, 0.2492], ["H", 0.1667, 0.1667, 0.2492], ["H", 0.3333, 0.5, 0.2492], ["H", 0.5, 0.8333, 0.2492], ["H", 0.6667, 0.6667, 0.2492], ["H", 0.6667, 0.1667, 0.2492], ["H", 0.8333, 0.5, 0.2492], ["H", 0.0, 0.8333, 0.2492], ["H", 1.0, 0.3333, 0.2492], ["O", 0.3395, 0.9077, 0.7119], ["O", 0.7049, 0.9976, 0.8427], ["B", 0.2309, 0.3155, 0.779], ["O", 0.889, 0.165, 0.9618], ["O", 0.0626, 0.682, 0.7841], ["O", 0.6488, 0.514, 0.6931], ["O", 0.5209, 0.024, 0.965], ["B", 0.041, 0.9206, 0.7544], ["B", 0.2373, 0.4769, 0.852], ["O", 0.5427, 0.8764, 0.7063], ["O", 0.0941, 0.3611, 0.851], ["O", 0.6742, 0.3103, 0.6962], ["O", 0.6367, 0.1646, 0.7338], ["O", 0.0407, 0.5326, 0.678], ["O", 0.1945, 0.962, 0.9301], ["B", 0.664, 0.4076, 0.6788], ["B", 0.5297, 0.1324, 0.9512], ["B", 0.6012, 0.8867, 0.7357], ["O", 0.8028, 0.2091, 0.7699], ["N", 0.5768, 0.4291, 0.9216], ["B", 0.851, 0.8623, 0.7905], ["N", 0.3574, 0.9347, 0.66], ["O", 0.8205, 0.7328, 0.7984], ["O", 0.419, 0.9311, 0.7923], ["O", 0.0664, 0.7318, 0.9156], ["O", 0.7, 0.5436, 0.8303], ["B", 0.0912, 0.6512, 0.7596], ["B", 0.5529, 0.648, 0.7228], ["B", 0.4814, 0.7592, 0.952], ["B", 0.9823, 0.3127, 0.9602], ["O", 0.5706, 0.7558, 0.8843], ["B", 0.5111, 0.7479, 0.6311], ["O", 0.2986, 0.5461, 0.8297], ["O", 0.1511, 0.5761, 0.9251], ["N", 0.5199, 0.8217, 0.6572], ["N", 0.8364, 0.221, 0.8196], ["B", 0.9933, 0.7309, 0.7197], ["O", 0.6938, 0.7839, 0.8422], ["O", 0.9824, 0.5467, 0.615], ["Al", 0.3811, 0.3306, 0.7298], ["B", 0.307, 0.0731, 0.9411], ["B", 0.2511, 0.9169, 0.6405], ["B", 0.5992, 0.2505, 0.7195], ["O", 0.5332, 0.456, 0.6163], ["O", 0.489, 0.5229, 0.7366], ["O", 0.2192, 0.8489, 0.617], ["B", 0.524, 0.2069, 0.8629], ["O", 0.7849, 0.9294, 0.8023], ["B", 0.0223, 0.585, 0.8078], ["O", 0.1186, 0.4573, 0.7161], ["O", 0.1655, 0.9792, 0.6486], ["B", 0.1054, 0.6371, 0.9074], ["O", 0.8175, 0.9001, 0.8831], ["O", 0.1538, 0.1596, 0.6692], ["N", 0.5741, 0.6835, 0.6941], ["B", 0.3281, 0.9627, 0.6881], ["Al", 0.8581, 0.4133, 0.6342], ["O", 0.27, 0.0481, 0.6921], ["B", 0.2052, 0.5793, 0.7285], ["B", 0.3866, 0.4707, 0.8915], ["O", 0.9157, 0.2914, 0.6361], ["B", 0.5517, 0.3942, 0.8924], ["B", 0.6396, 0.616, 0.6798], ["B", 0.6934, 0.8116, 0.87], ["O", 0.5647, 0.3516, 0.6568], ["O", 0.4625, 0.7751, 0.9243], ["O", 0.6822, 0.9635, 0.9114], ["B", 0.721, 0.1324, 0.748], ["B", 0.4321, 0.8422, 0.7762], ["O", 0.9628, 0.9901, 0.9644], ["O", 0.1876, 0.6043, 0.7566], ["N", 0.625, 0.2823, 0.9596], ["O", 0.4386, 0.112, 0.9297], ["O", 0.1241, 0.3535, 0.959], ["B", 0.4719, 0.0762, 0.7916], ["O", 0.9324, 0.3981, 0.9657], ["B", 0.809, 0.9775, 0.9045], ["B", 0.7257, 0.7158, 0.6292], ["O", 0.5767, 0.5834, 0.7952], ["O", 0.8199, 0.4841, 0.6644], ["B", 0.1869, 0.2874, 0.682], ["B", 0.5883, 0.3886, 0.63], ["B", 0.6087, 0.3608, 0.9408], ["B", 0.7463, 0.1939, 0.7961], ["Al", 0.4823, 0.6015, 0.7703], ["O", 0.9522, 0.9365, 0.7715], ["O", 0.6088, 0.1583, 0.7983], ["O", 0.507, 0.4877, 0.9636], ["Al", 0.0225, 0.318, 0.8142], ["O", 0.1811, 0.9878, 0.7593], ["O", 0.4907, 0.2626, 0.7278], ["O", 0.2975, 0.499, 0.8774], ["O", 0.0301, 0.0214, 0.6158], ["O", 0.1024, 0.6113, 0.8794], ["O", 0.8772, 0.1854, 0.8686], ["O", 0.4184, 0.7185, 0.7854], ["Al", 0.1915, 0.4457, 0.9236], ["O", 0.7004, 0.6685, 0.6552], ["O", 0.9486, 0.6821, 0.6933], ["N", 0.1083, 0.3522, 0.6705], ["O", 0.3916, 0.6736, 0.6179], ["O", 0.8909, 0.5746, 0.8585], ["N", 0.3686, 0.4638, 0.9208], ["O", 0.7186, 0.007, 0.743], ["O", 0.0706, 0.4824, 0.8006], ["B", 0.2806, 0.1181, 0.7691], ["B", 0.8223, 0.5428, 0.8334], ["O", 0.1052, 0.777, 0.9638], ["B", 0.5694, 0.8333, 0.9065], ["O", 0.06, 0.32, 0.9009], ["O", 0.517, 0.9717, 0.6211], ["O", 0.9872, 0.8406, 0.7305], ["B", 0.9243, 0.0638, 0.949], ["O", 0.6864, 0.3554, 0.6169], ["O", 0.3182, 0.6817, 0.7152], ["B", 0.468, 0.916, 0.6465], ["B", 0.0892, 0.446, 0.6878], ["B", 0.0097, 0.2904, 0.8755], ["O", 0.6147, 0.8128, 0.9627], ["O", 0.0995, 0.6571, 0.8323], ["O", 0.4585, 0.1087, 0.8475], ["B", 0.939, 0.5678, 0.6801], ["O", 0.3603, 0.6776, 0.9655], ["O", 0.3004, 0.1482, 0.9627], ["O", 0.4739, 0.4344, 0.8778], ["O", 0.289, 0.1458, 0.6151], ["O", 0.827, 0.7187, 0.6143], ["O", 0.5964, 0.3102, 0.8804], ["O", 0.1251, 0.262, 0.7977], ["O", 0.5943, 0.7536, 0.7429], ["N", 0.2796, 0.245, 0.7618], ["B", 0.1584, 0.0608, 0.624], ["B", 0.0324, 0.6192, 0.857], ["O", 0.6403, 0.771, 0.6182], ["O", 0.9203, 0.0527, 0.9213], ["O", 0.0412, 0.6581, 0.7342], ["Al", 0.2527, 0.5691, 0.7962], ["B", 0.7265, 0.9034, 0.8279], ["B", 0.0524, 0.3234, 0.6408], ["B", 0.5474, 0.7917, 0.6841], ["B", 0.8034, 0.1384, 0.8437], ["B", 0.4755, 0.4649, 0.9366], ["O", 0.1414, 0.3323, 0.6205], ["O", 0.4668, 0.8739, 0.7478], ["O", 0.3024, 0.4648, 0.7762], ["O", 0.8753, 0.5119, 0.811], ["B", 0.1226, 0.8231, 0.9371], ["O", 0.2797, 0.3349, 0.7025], ["B", 0.6956, 0.6206, 0.8085], ["B", 0.2002, 0.0698, 0.672], ["B", 0.3967, 0.8272, 0.7192], ["O", 0.3899, 0.1297, 0.7848]]}, "structure_after_r2scan": {"lattice_angstrom": [[9.567, 5.524, 0.0], [-9.567, 5.524, 0.0], [0.0, 0.0, 48.355]], "sites_fractional": [["Ga", 0.0033, 0.5112, 0.5796], ["Ga", 0.1713, 0.8333, 0.5813], ["Ga", 0.0036, 0.0012, 0.5791], ["Ga", 0.1647, 0.3337, 0.5829], ["Ga", 0.3416, 0.6667, 0.5814], ["Ga", 0.3291, 0.1671, 0.5784], ["Ga", 0.5046, 0.4952, 0.5809], ["Ga", 0.6645, 0.8269, 0.5786], ["Ga", 0.4985, 0.9981, 0.5829], ["Ga", 0.6707, 0.3401, 0.5795], ["Ga", 0.8377, 0.6715, 0.5796], ["Ga", 0.8367, 0.1706, 0.5762], ["N", 0.1777, 0.6709, 0.5672], ["N", 0.3376, 0.0021, 0.5673], ["N", 0.1645, 0.1722, 0.5655], ["N", 0.3361, 0.4968, 0.5686], ["N", 0.5037, 0.8371, 0.567], ["N", 0.5004, 0.3287, 0.5664], ["N", 0.665, 0.6636, 0.5657], ["N", 0.8325, 0.9994, 0.5681], ["N", 0.667, 0.1676, 0.5689], ["N", 0.8321, 0.504, 0.5653], ["N", 0.0076, 0.8362, 0.5666], ["N", 0.0008, 0.339, 0.5674], ["Ga", 0.1691, 0.6681, 0.527], ["Ga", 0.3339, 0.9999, 0.5271], ["Ga", 0.1668, 0.1684, 0.5262], ["Ga", 0.3338, 0.4993, 0.5277], ["Ga", 0.4996, 0.8338, 0.5269], ["Ga", 0.4999, 0.3331, 0.5264], ["Ga", 0.6661, 0.6652, 0.5262], ["Ga", 0.8333, 0.9989, 0.5263], ["Ga", 0.6648, 0.1664, 0.5269], ["Ga", 0.833, 0.5009, 0.526], ["Ga", 0.0016, 0.8333, 0.5266], ["Ga", 0.0021, 0.3356, 0.5265], ["N", 0.0, 0.5, 0.5133], ["N", 0.1667, 0.8333, 0.5133], ["N", 0.0, 0.0, 0.5133], ["N", 0.1667, 0.3333, 0.5133], ["N", 0.3333, 0.6667, 0.5133], ["N", 0.3333, 0.1667, 0.5133], ["N", 0.5, 0.5, 0.5133], ["N", 0.6667, 0.8333, 0.5133], ["N", 0.5, 0.0, 0.5133], ["N", 0.6667, 0.3333, 0.5133], ["N", 0.8333, 0.6667, 0.5133], ["N", 0.8333, 0.1667, 0.5133], ["Ga", 0.0, 0.5, 0.4728], ["Ga", 0.1667, 0.8333, 0.4728], ["Ga", 0.0, 0.0, 0.4728], ["Ga", 0.1667, 0.3333, 0.4728], ["Ga", 0.3333, 0.6667, 0.4728], ["Ga", 0.3333, 0.1667, 0.4728], ["Ga", 0.5, 0.5, 0.4728], ["Ga", 0.6667, 0.8333, 0.4728], ["Ga", 0.5, 0.0, 0.4728], ["Ga", 0.6667, 0.3333, 0.4728], ["Ga", 0.8333, 0.6667, 0.4728], ["Ga", 0.8333, 0.1667, 0.4728], ["N", 0.1667, 0.6667, 0.4596], ["N", 0.3333, 1.0, 0.4596], ["N", 0.1667, 0.1667, 0.4596], ["N", 0.3333, 0.5, 0.4596], ["N", 0.5, 0.8333, 0.4596], ["N", 0.5, 0.3333, 0.4596], ["N", 0.6667, 0.6667, 0.4596], ["N", 0.8333, 1.0, 0.4596], ["N", 0.6667, 0.1667, 0.4596], ["N", 0.8333, 0.5, 0.4596], ["N", 0.0, 0.8333, 0.4596], ["N", 1.0, 0.3333, 0.4596], ["Ga", 0.1667, 0.6667, 0.4191], ["Ga", 0.3333, 1.0, 0.4191], ["Ga", 0.1667, 0.1667, 0.4191], ["Ga", 0.3333, 0.5, 0.4191], ["Ga", 0.5, 0.8333, 0.4191], ["Ga", 0.5, 0.3333, 0.4191], ["Ga", 0.6667, 0.6667, 0.4191], ["Ga", 0.8333, 1.0, 0.4191], ["Ga", 0.6667, 0.1667, 0.4191], ["Ga", 0.8333, 0.5, 0.4191], ["Ga", 0.0, 0.8333, 0.4191], ["Ga", 1.0, 0.3333, 0.4191], ["N", 0.0, 0.5, 0.4059], ["N", 0.1667, 0.8333, 0.4059], ["N", 0.0, 0.0, 0.4059], ["N", 0.1667, 0.3333, 0.4059], ["N", 0.3333, 0.6667, 0.4059], ["N", 0.3333, 0.1667, 0.4059], ["N", 0.5, 0.5, 0.4059], ["N", 0.6667, 0.8333, 0.4059], ["N", 0.5, 0.0, 0.4059], ["N", 0.6667, 0.3333, 0.4059], ["N", 0.8333, 0.6667, 0.4059], ["N", 0.8333, 0.1667, 0.4059], ["Ga", 0.0, 0.5, 0.3654], ["Ga", 0.1667, 0.8333, 0.3654], ["Ga", 0.0, 0.0, 0.3654], ["Ga", 0.1667, 0.3333, 0.3654], ["Ga", 0.3333, 0.6667, 0.3654], ["Ga", 0.3333, 0.1667, 0.3654], ["Ga", 0.5, 0.5, 0.3654], ["Ga", 0.6667, 0.8333, 0.3654], ["Ga", 0.5, 0.0, 0.3654], ["Ga", 0.6667, 0.3333, 0.3654], ["Ga", 0.8333, 0.6667, 0.3654], ["Ga", 0.8333, 0.1667, 0.3654], ["N", 0.1667, 0.6667, 0.3522], ["N", 0.3333, 1.0, 0.3522], ["N", 0.1667, 0.1667, 0.3522], ["N", 0.3333, 0.5, 0.3522], ["N", 0.5, 0.8333, 0.3522], ["N", 0.5, 0.3333, 0.3522], ["N", 0.6667, 0.6667, 0.3522], ["N", 0.8333, 1.0, 0.3522], ["N", 0.6667, 0.1667, 0.3522], ["N", 0.8333, 0.5, 0.3522], ["N", 0.0, 0.8333, 0.3522], ["N", 1.0, 0.3333, 0.3522], ["H", 0.3333, 1.0, 0.3311], ["H", 0.1667, 0.1667, 0.3311], ["H", 0.3333, 0.5, 0.3311], ["H", 0.5, 0.8333, 0.3311], ["H", 0.6667, 0.6667, 0.3311], ["H", 0.6667, 0.1667, 0.3311], ["H", 0.8333, 0.5, 0.3311], ["H", 0.0, 0.8333, 0.3311], ["H", 1.0, 0.3333, 0.3311], ["Ga", 0.9967, 0.496, 0.9988], ["Ga", 0.1606, 0.8287, 0.9991], ["Ga", 0.9964, 0.0006, 0.001], ["Ga", 0.1684, 0.3391, 0.9991], ["Ga", 0.3351, 0.6698, 0.0005], ["Ga", 0.328, 0.1604, 0.9991], ["Ga", 0.4962, 0.4947, 0.9996], ["Ga", 0.658, 0.8293, 0.9994], ["Ga", 0.5014, 0.999, 0.0018], ["Ga", 0.6635, 0.3274, 0.9978], ["Ga", 0.8371, 0.6704, 0.0049], ["Ga", 0.8342, 0.1634, 0.002], ["N", 0.1621, 0.6616, 0.0126], ["N", 0.3291, 0.9941, 0.013], ["N", 0.1653, 0.1703, 0.0123], ["N", 0.3332, 0.5002, 0.0131], ["N", 0.4987, 0.8344, 0.0152], ["N", 0.4974, 0.3275, 0.0126], ["N", 0.665, 0.6632, 0.0124], ["N", 0.8255, 0.994, 0.0139], ["N", 0.6712, 0.1698, 0.0137], ["N", 0.8297, 0.4982, 0.0117], ["N", 0.9998, 0.8374, 0.0147], ["N", 0.0015, 0.3316, 0.0143], ["Ga", 0.1662, 0.6659, 0.053], ["Ga", 0.3325, 0.999, 0.0533], ["Ga", 0.1671, 0.1683, 0.0531], ["Ga", 0.3327, 0.4997, 0.0534], ["Ga", 0.4999, 0.8337, 0.0544], ["Ga", 0.4995, 0.3321, 0.053], ["Ga", 0.6652, 0.6664, 0.0537], ["Ga", 0.8316, 0.9989, 0.0539], ["Ga", 0.6675, 0.1675, 0.0538], ["Ga", 0.8327, 0.498, 0.0535], ["Ga", 0.0014, 0.8351, 0.0546], ["Ga", 0.001, 0.3332, 0.054], ["N", 0.0, 0.5, 0.0669], ["N", 0.1667, 0.8333, 0.0669], ["N", 0.0, 0.0, 0.0669], ["N", 0.1667, 0.3333, 0.0669], ["N", 0.3333, 0.6667, 0.0669], ["N", 0.3333, 0.1667, 0.0669], ["N", 0.5, 0.5, 0.0669], ["N", 0.6667, 0.8333, 0.0669], ["N", 0.5, 0.0, 0.0669], ["N", 0.6667, 0.3333, 0.0669], ["N", 0.8333, 0.6667, 0.0669], ["N", 0.8333, 0.1667, 0.0669], ["Ga", 0.0, 0.5, 0.1074], ["Ga", 0.1667, 0.8333, 0.1074], ["Ga", 0.0, 0.0, 0.1074], ["Ga", 0.1667, 0.3333, 0.1074], ["Ga", 0.3333, 0.6667, 0.1074], ["Ga", 0.3333, 0.1667, 0.1074], ["Ga", 0.5, 0.5, 0.1074], ["Ga", 0.6667, 0.8333, 0.1074], ["Ga", 0.5, 0.0, 0.1074], ["Ga", 0.6667, 0.3333, 0.1074], ["Ga", 0.8333, 0.6667, 0.1074], ["Ga", 0.8333, 0.1667, 0.1074], ["N", 0.1667, 0.6667, 0.1207], ["N", 0.3333, 1.0, 0.1207], ["N", 0.1667, 0.1667, 0.1207], ["N", 0.3333, 0.5, 0.1207], ["N", 0.5, 0.8333, 0.1207], ["N", 0.5, 0.3333, 0.1207], ["N", 0.6667, 0.6667, 0.1207], ["N", 0.8333, 1.0, 0.1207], ["N", 0.6667, 0.1667, 0.1207], ["N", 0.8333, 0.5, 0.1207], ["N", 0.0, 0.8333, 0.1207], ["N", 1.0, 0.3333, 0.1207], ["Ga", 0.1667, 0.6667, 0.1611], ["Ga", 0.3333, 1.0, 0.1611], ["Ga", 0.1667, 0.1667, 0.1611], ["Ga", 0.3333, 0.5, 0.1611], ["Ga", 0.5, 0.8333, 0.1611], ["Ga", 0.5, 0.3333, 0.1611], ["Ga", 0.6667, 0.6667, 0.1611], ["Ga", 0.8333, 1.0, 0.1611], ["Ga", 0.6667, 0.1667, 0.1611], ["Ga", 0.8333, 0.5, 0.1611], ["Ga", 0.0, 0.8333, 0.1611], ["Ga", 1.0, 0.3333, 0.1611], ["N", 0.0, 0.5, 0.1744], ["N", 0.1667, 0.8333, 0.1744], ["N", 0.0, 0.0, 0.1744], ["N", 0.1667, 0.3333, 0.1744], ["N", 0.3333, 0.6667, 0.1744], ["N", 0.3333, 0.1667, 0.1744], ["N", 0.5, 0.5, 0.1744], ["N", 0.6667, 0.8333, 0.1744], ["N", 0.5, 0.0, 0.1744], ["N", 0.6667, 0.3333, 0.1744], ["N", 0.8333, 0.6667, 0.1744], ["N", 0.8333, 0.1667, 0.1744], ["Ga", 0.0, 0.5, 0.2148], ["Ga", 0.1667, 0.8333, 0.2148], ["Ga", 0.0, 0.0, 0.2148], ["Ga", 0.1667, 0.3333, 0.2148], ["Ga", 0.3333, 0.6667, 0.2148], ["Ga", 0.3333, 0.1667, 0.2148], ["Ga", 0.5, 0.5, 0.2148], ["Ga", 0.6667, 0.8333, 0.2148], ["Ga", 0.5, 0.0, 0.2148], ["Ga", 0.6667, 0.3333, 0.2148], ["Ga", 0.8333, 0.6667, 0.2148], ["Ga", 0.8333, 0.1667, 0.2148], ["N", 0.1667, 0.6667, 0.2281], ["N", 0.3333, 1.0, 0.2281], ["N", 0.1667, 0.1667, 0.2281], ["N", 0.3333, 0.5, 0.2281], ["N", 0.5, 0.8333, 0.2281], ["N", 0.5, 0.3333, 0.2281], ["N", 0.6667, 0.6667, 0.2281], ["N", 0.8333, 1.0, 0.2281], ["N", 0.6667, 0.1667, 0.2281], ["N", 0.8333, 0.5, 0.2281], ["N", 0.0, 0.8333, 0.2281], ["N", 1.0, 0.3333, 0.2281], ["H", 0.3333, 1.0, 0.2492], ["H", 0.1667, 0.1667, 0.2492], ["H", 0.3333, 0.5, 0.2492], ["H", 0.5, 0.8333, 0.2492], ["H", 0.6667, 0.6667, 0.2492], ["H", 0.6667, 0.1667, 0.2492], ["H", 0.8333, 0.5, 0.2492], ["H", 0.0, 0.8333, 0.2492], ["H", 1.0, 0.3333, 0.2492], ["O", 0.3423, 0.9303, 0.7116], ["O", 0.7208, 0.9968, 0.8436], ["B", 0.2372, 0.3377, 0.7761], ["O", 0.8982, 0.1698, 0.9622], ["O", 0.0428, 0.6834, 0.7858], ["O", 0.694, 0.571, 0.6946], ["O", 0.529, 0.0259, 0.9649], ["B", 0.0596, 0.9444, 0.7547], ["B", 0.2434, 0.4958, 0.8492], ["O", 0.5466, 0.9011, 0.7061], ["O", 0.1035, 0.3729, 0.8493], ["O", 0.716, 0.3665, 0.6979], ["O", 0.6562, 0.1978, 0.7319], ["O", 0.0718, 0.5717, 0.6741], ["O", 0.2012, 0.9268, 0.9298], ["B", 0.7025, 0.4613, 0.6805], ["B", 0.5311, 0.1314, 0.951], ["B", 0.6071, 0.9138, 0.7359], ["O", 0.8087, 0.2331, 0.7701], ["N", 0.5567, 0.4175, 0.9209], ["B", 0.8493, 0.8544, 0.7893], ["N", 0.361, 0.9564, 0.6598], ["O", 0.804, 0.7185, 0.7949], ["O", 0.4011, 0.9443, 0.7913], ["O", 0.019, 0.705, 0.9187], ["O", 0.6699, 0.5259, 0.8257], ["B", 0.0638, 0.6581, 0.7601], ["B", 0.5631, 0.6759, 0.7226], ["B", 0.4866, 0.762, 0.9511], ["B", 0.986, 0.3184, 0.9599], ["O", 0.6093, 0.7549, 0.8867], ["B", 0.5131, 0.7643, 0.6314], ["O", 0.2927, 0.5664, 0.8263], ["O", 0.1444, 0.5857, 0.9247], ["N", 0.5203, 0.8398, 0.6571], ["N", 0.8423, 0.2209, 0.8195], ["B", 0.0095, 0.763, 0.7189], ["O", 0.7298, 0.7919, 0.8439], ["O", 0.9859, 0.5705, 0.6129], ["Al", 0.397, 0.3579, 0.7285], ["B", 0.302, 0.0461, 0.9413], ["B", 0.2512, 0.9346, 0.6411], ["B", 0.6254, 0.2906, 0.7186], ["O", 0.5455, 0.4766, 0.6169], ["O", 0.5006, 0.5495, 0.7355], ["O", 0.2133, 0.8618, 0.618], ["B", 0.5032, 0.2018, 0.8608], ["O", 0.7924, 0.927, 0.8024], ["B", 1.0, 0.5769, 0.8078], ["O", 0.1226, 0.4871, 0.7145], ["O", 0.1665, 0.9978, 0.6495], ["B", 0.0709, 0.6233, 0.9081], ["O", 0.8533, 0.9156, 0.884], ["O", 0.1626, 0.1854, 0.6686], ["N", 0.588, 0.7145, 0.694], ["B", 0.3345, 0.9878, 0.6879], ["Al", 0.8728, 0.4416, 0.6347], ["O", 0.2835, 0.0793, 0.6915], ["B", 0.2049, 0.6059, 0.7284], ["B", 0.3848, 0.4814, 0.8892], ["O", 0.9318, 0.3217, 0.6357], ["B", 0.5348, 0.3852, 0.8914], ["B", 0.6699, 0.6629, 0.6808], ["B", 0.7306, 0.8182, 0.8715], ["O", 0.5964, 0.4025, 0.6593], ["O", 0.4816, 0.7806, 0.9231], ["O", 0.7092, 0.9644, 0.9131], ["B", 0.7318, 0.1598, 0.7475], ["B", 0.4259, 0.8631, 0.7751], ["O", 0.9602, 0.9871, 0.9644], ["O", 0.1723, 0.6282, 0.7553], ["N", 0.6208, 0.2823, 0.959], ["O", 0.4364, 0.1051, 0.93], ["O", 0.1285, 0.3641, 0.9586], ["B", 0.475, 0.0913, 0.792], ["O", 0.9311, 0.3989, 0.9656], ["B", 0.8393, 0.9899, 0.9051], ["B", 0.739, 0.7467, 0.6295], ["O", 0.558, 0.6027, 0.7952], ["O", 0.8503, 0.5299, 0.6638], ["B", 0.2006, 0.3154, 0.6813], ["B", 0.6062, 0.4175, 0.6318], ["B", 0.5958, 0.3539, 0.9398], ["B", 0.7515, 0.2005, 0.7964], ["Al", 0.4752, 0.623, 0.7684], ["O", 0.9532, 0.9289, 0.7709], ["O", 0.6116, 0.1508, 0.7994], ["O", 0.4709, 0.4617, 0.9631], ["Al", 0.0273, 0.3261, 0.8129], ["O", 0.1946, 0.0167, 0.7633], ["O", 0.5095, 0.2949, 0.7243], ["O", 0.3119, 0.5256, 0.8738], ["O", 0.0316, 0.0378, 0.6159], ["O", 0.0508, 0.5861, 0.881], ["O", 0.8924, 0.1908, 0.8678], ["O", 0.4062, 0.7356, 0.7825], ["Al", 0.1926, 0.4608, 0.9227], ["O", 0.7334, 0.7199, 0.6564], ["O", 0.9985, 0.7324, 0.691], ["N", 0.1262, 0.3827, 0.6695], ["O", 0.3943, 0.6857, 0.6181], ["O", 0.8455, 0.5459, 0.8568], ["N", 0.3644, 0.4743, 0.9185], ["O", 0.727, 0.0329, 0.7425], ["O", 0.0596, 0.4861, 0.7989], ["B", 0.2996, 0.1495, 0.7696], ["B", 0.7889, 0.5211, 0.8304], ["O", 0.0718, 0.7631, 0.9662], ["B", 0.5984, 0.8338, 0.9076], ["O", 0.072, 0.3375, 0.8992], ["O", 0.5153, 0.9852, 0.6206], ["O", 0.0319, 0.888, 0.728], ["B", 0.937, 0.0729, 0.9491], ["O", 0.6961, 0.3734, 0.6184], ["O", 0.3253, 0.7071, 0.7169], ["B", 0.4674, 0.9321, 0.6464], ["B", 0.1081, 0.4795, 0.6859], ["B", 0.0222, 0.3022, 0.8738], ["O", 0.6146, 0.8017, 0.9632], ["O", 0.0642, 0.6399, 0.8339], ["O", 0.4363, 0.11, 0.8442], ["B", 0.9756, 0.6133, 0.6779], ["O", 0.3603, 0.693, 0.9641], ["O", 0.2799, 0.1095, 0.9633], ["O", 0.4637, 0.4314, 0.8765], ["O", 0.2895, 0.1596, 0.6153], ["O", 0.8329, 0.7442, 0.613], ["O", 0.574, 0.2952, 0.8801], ["O", 0.1341, 0.2798, 0.7954], ["O", 0.5966, 0.779, 0.7429], ["N", 0.298, 0.2739, 0.7605], ["B", 0.1592, 0.0765, 0.6248], ["B", 0.9878, 0.5948, 0.8574], ["O", 0.6429, 0.7883, 0.6184], ["O", 0.9497, 0.0766, 0.9214], ["O", 0.998, 0.6609, 0.7364], ["Al", 0.2407, 0.5836, 0.7929], ["B", 0.7455, 0.9044, 0.8289], ["B", 0.0673, 0.349, 0.6406], ["B", 0.5538, 0.8174, 0.6842], ["B", 0.8151, 0.1389, 0.8433], ["B", 0.4581, 0.4569, 0.9353], ["O", 0.1507, 0.3482, 0.62], ["O", 0.4761, 0.9073, 0.7477], ["O", 0.2935, 0.4855, 0.7714], ["O", 0.8517, 0.4952, 0.8091], ["B", 0.0972, 0.7992, 0.9388], ["O", 0.2934, 0.3623, 0.7016], ["B", 0.6754, 0.6158, 0.8056], ["B", 0.2069, 0.0944, 0.6722], ["B", 0.4038, 0.8542, 0.7193], ["O", 0.4153, 0.1668, 0.784]]}, "definitions": "The barrier for holes is the channel's valence edge less the insulator's, and that for electrons is the insulator's conduction edge less the channel's. By our own rule, the glass's valence edge passes over one filled level for every 20 anions, which in oxides usually puts it 0.2 to 0.7 eV under the highest, and with nitrogen can put it further. Its conduction edge passes over up to as many empty levels that are spread over fewer than ten atoms.", "run_times": ["r²SCAN and HSE06 on the channel's crystal (4 atoms): 11 s on 16 vCPUs (Intel Xeon).", "melt, quench and vibrations of the glass with PET-MAD, 6 runs (136 atoms): 2,323 to 4,282 s each on 4 vCPUs (AMD EPYC).", "r²SCAN relaxation of the glass in the DFT code, 6 runs (136 atoms): 368 to 772 s each on 16 vCPUs (Intel Xeon).", "levels of the glass in the DFT code, once with HSE06 and twice with dielectric-dependent PBE0, 6 runs (136 atoms): 414 to 582 s each on 16 vCPUs (Intel Xeon).", "melt and quench of the insulator on the channel with PET-MAD, 10 runs (320 atoms): 1,264 to 1,703 s each on 16 vCPUs (AMD EPYC, Intel Xeon).", "r²SCAN relaxation of the stack in the DFT code, 10 runs (410 atoms): 531 to 2,457 s each on 16 vCPUs (Intel Xeon)."]}